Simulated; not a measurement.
{"formula": "CaLa2MgO", "space_group": "P4/mmm", "property": "orbital make-up of the electronic states", "method": {"name": "r²SCAN+rVV10, with Löwdin's projections of the states", "program": "our DFT code", "known_error": "In our tests on 61 crystals, our DFT code and VASP agreed within 0.05 eV on a centre and 1 point on a share nine times in ten, but another choice of orbitals often changes a share by 10 to 60% of itself, and typically moves a centre by 0.1 eV, or by 0.3 for an early metal's d and 0.7 for a metal's p."}, "notes": ["Our DFT code projects the states on free atoms' orbitals, made orthogonal by Löwdin's method, and our own script averages over energy, so counts and shares are approximate.", "A shell's centre is the mean energy of the middle 80% of its filled states, over all its element's atoms, and its marks are the means around their 10% and 90% points. Its count includes its share of the bonds, so a formally empty shell has one too.", "What a shell has below the lowest energy that is counted, as in the 2s bands of N, O and F, is left out, so its count can be short.", "Energies are from the Fermi level, and states are counted down to −12 eV. A shell may have gaps between its marks, so its centre is a mean and needn't be a level. Weight in a distant band can pull a mark far out, and the centre too.", "Densities of states are of both spins, and are converged to about 5%, except beside narrow peaks and in dips. Those at the Fermi level are averaged over about 0.1 eV, so beside a steep edge they take in its tail.", "The rest of the states lies in shells that aren't named, such as most elements' outer s, or in no orbital, as between the atoms. Most metals' empty p shells aren't projected on, so their neighbours' counts and shares take in part of that weight.", "The empty d shell of Ca is projected on for the shares, and not for the counts.", "The d shells of Ca and La are wide enough to take in part of the neighbours' states, so their weight in the filled states and at the Fermi level can be too high.", "The f shell of La is empty in the free atom, so its count is mixed in from other states, and its weight in the filled states and at the Fermi level depends much on the projection."], "structure": {"cell": {"a": 5.141, "c": 4.88}, "sites": [["Ca", "1a", 0, 0, 0], ["La", "2e", 0, 0.5, 0.5], ["Mg", "1c", 0.5, 0.5, 0], ["O", "1b", 0, 0, 0.5]], "relaxed_in": "r²SCAN+rVV10", "starting_structure": "a calculated one from the Alexandria database"}, "values": {"filled_shells": {"La 5d": {"electrons_per_atom": 2.5, "centre_eV": -1.21, "lower_mark_eV": -4.6, "upper_mark_eV": -0.2}, "La 4f": {"electrons_per_atom": 0.1, "centre_eV": -2.12, "lower_mark_eV": -5.3, "upper_mark_eV": -0.1}, "O 2p": {"electrons_per_atom": 4.9, "centre_eV": -5.13, "lower_mark_eV": -5.8, "upper_mark_eV": -4.4}}, "states_at_the_fermi_level_per_eV_per_atom": 0.78, "mean_states_per_eV_per_atom_in_ranges_from_the_fermi_level": {"−1.5 to 0 eV": 0.75, "−0.3 to 0 eV": 0.79, "0 to 0.3 eV": 0.69, "0 to 1.5 eV": 0.92}, "shares_at_the_fermi_level_percent": {"La 5d": 67, "Ca 3d": 12, "La 4f": 5, "O 2p": 1, "the rest": 15}, "states_at_the_fermi_level_per_eV_per_atom_of_its_element": {"Ca 3d": 0.48, "La 5d": 1.31, "La 4f": 0.09, "O 2p": 0.028}}, "ground_state": {"method": "r²SCAN+rVV10", "program": "our DFT code", "energy_above_hull_meV_per_atom": 82, "magnetic_order": "none"}, "notes_on_the_results": {"notes": ["Within 1.5 eV of the Fermi level the density of states, per eV and atom and averaged over about 0.1 eV, is highest (1.85) at the upper end of that range. Within 1.5 eV of the Fermi level it is lowest (0.28) at the lower end of that range."]}, "run_times": {"this_property": ["Our DFT code, r²SCAN+rVV10 single point with density of states, 2 runs (5 atoms, 7×7×7 k-mesh, 2,366-point k-mesh for the density of states): 50 to 51 s each on 4 vCPUs (Intel Xeon).", "Of these, the runs added for the analysis of the shells (methods run: r²SCAN+rVV10) used 3.3 vCPU-minutes.", "Of these, the runs added for the analysis of the Fermi level (methods run: r²SCAN+rVV10) used 3.4 vCPU-minutes.", "A calculation may also rest on runs that weren't added for it."]}}